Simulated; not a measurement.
{"material": "amorphous Hf₅₇Ba₄₃ oxide", "nominal_atomic_percent": {"Ba": 16.73, "Hf": 22.18, "O": 61.09}, "how_its_cells_were_made": "The learned potential PET-MAD-S 1.6 cooled 6 melts of about 99 atoms (starting temperature 4300 to 4500 K) at 96 to 99 K/ps, with its pressure corrected to DFT's, to 45% of their starting temperature, and then to 300 K in a few ps. VASP, in r²SCAN+rVV10 without spin, then relaxed each glass's atoms and volume at 0 K. Springs kept the hot anions from pairing. So fast a quench leaves more disorder than a real glass has, and the composition may really crystallise or unmix.", "cell": "Number 5 of 6. One cell's values scatter about the glass's.", "atoms_in_the_cell": {"Ba": 16, "Hf": 22, "O": 60}, "structure": {"method": "A learned potential's quench, last relaxed in r²SCAN+rVV10 by our DFT code.", "cubic_cell_side_angstrom": 11.781, "positions_angstrom": {"Ba": [[7.53, 3.52, 0.68], [1.66, 7.65, 2.08], [2.1, 6.03, 9.22], [0.76, 3.13, 7.24], [4.1, 0.37, 6.99], [11.75, 9.73, 10.59], [10.46, 3.33, 3.89], [8.07, 1.82, 6.97], [3.39, 3.17, 4.29], [0.91, 11.75, 3.22], [5.22, 5.84, 6.95], [11.69, 3.81, 0.26], [8.73, 5.48, 8.25], [3.87, 9.64, 9.83], [6.7, 8.66, 4.51], [10.67, 7.8, 5.48]], "Hf": [[1.81, 5.97, 5.73], [10.32, 1.66, 9.62], [5.6, 6.28, 10.4], [9.39, 10.51, 8.15], [4.5, 11.35, 3.5], [1.84, 1.17, 10.28], [0.59, 11.16, 7.03], [5.05, 8.41, 1.12], [7.14, 1.46, 3.53], [7.14, 10.97, 1.45], [3.26, 4.69, 0.6], [4.87, 3.1, 9.52], [2.95, 9.01, 5.23], [7.67, 5.11, 4.69], [4.14, 1.61, 0.96], [10.17, 9.29, 1.94], [10.07, 0.68, 0.93], [5.19, 5.65, 2.71], [7.95, 8.47, 11.2], [6.54, 0.41, 9.81], [9.34, 11.0, 4.55], [9.27, 6.39, 2.21]], "O": [[2.2, 9.95, 6.77], [8.49, 0.36, 9.25], [8.52, 10.44, 6.4], [9.72, 4.71, 1.45], [5.53, 4.89, 4.52], [10.72, 0.41, 7.97], [7.5, 6.66, 5.97], [11.22, 10.81, 5.35], [0.17, 9.74, 1.32], [5.05, 6.17, 0.63], [2.52, 2.83, 0.3], [3.16, 5.28, 2.57], [10.21, 11.27, 2.72], [1.35, 7.77, 4.72], [5.2, 10.18, 2.08], [7.62, 3.37, 3.38], [5.43, 1.21, 4.67], [4.84, 3.53, 1.59], [7.33, 11.1, 3.58], [5.63, 10.98, 8.68], [7.2, 8.88, 1.36], [5.74, 0.82, 2.01], [7.67, 6.57, 10.52], [4.69, 10.21, 5.22], [8.19, 1.08, 1.68], [0.47, 6.15, 7.12], [6.43, 11.04, 11.38], [4.75, 7.55, 2.96], [9.09, 10.51, 0.52], [8.41, 4.03, 6.11], [3.11, 2.2, 9.07], [1.07, 4.4, 4.76], [3.25, 1.04, 2.71], [9.48, 2.16, 11.37], [10.91, 7.5, 2.67], [11.13, 9.59, 7.91], [5.88, 8.3, 10.98], [1.49, 0.95, 6.15], [7.25, 6.1, 2.66], [9.77, 3.18, 8.55], [3.22, 0.32, 11.46], [3.57, 7.24, 5.87], [5.92, 1.88, 8.35], [4.38, 7.09, 9.11], [1.67, 5.71, 0.03], [6.22, 4.66, 9.18], [5.56, 1.99, 11.01], [9.18, 9.11, 3.79], [9.48, 7.78, 0.57], [2.91, 4.68, 6.91], [8.88, 9.25, 9.6], [1.58, 11.47, 9.02], [11.47, 0.39, 11.09], [11.28, 1.88, 1.91], [8.87, 1.2, 4.64], [0.39, 2.57, 9.78], [4.04, 4.73, 10.49], [3.32, 8.66, 0.31], [2.79, 10.14, 3.53], [9.51, 5.71, 4.1]]}}, "density": {"method": "The volume that VASP's r²SCAN+rVV10 gave after the learned potential's quench.", "known_error": "It was 4% from the measured density (root mean square) in 45 oxide glasses and dense films.", "g_per_cm3": 7.19}, "thermal_conductivity": {"method": "Calculated by the harmonic theory of Allen and Feldman, in r²SCAN+rVV10 without spin, by our plane-wave PAW DFT code. That relaxed the cell's atoms again at its volume, to 0.003 eV/Å, and found its force constants by perturbation theory, at 500 eV and Γ. They were interpolated to 4×4×4 wavevectors, with the long-ranged forces of the Born charges. A mode's diffusivity sums its couplings to the others by the heat flux, and we gave that sum's delta function a Gaussian's standard deviation of 0.92 meV, which is four spacings of the lower half of the modes. The modes have Bose–Einstein statistics, and the structure is frozen at every temperature. Anharmonicity, the long free paths of sound waves, any electrons' heat and a film's interfaces are left out.", "known_error": "It usually reads low, and it failed its check on films. For about 55 bulk oxide glasses at room temperature, it gave a median 0.8 of the measured value, and 0.65 to 1.1 for eight in ten. About a quarter of those were measured as diffusivities, which we multiplied by our own heat capacities. For 19 oxide and nitride films the median was 0.8 too, but that range was 0.5 to 1.6, and it predicted the changes between one laboratory's films no better than assuming none. In–Zn and In–Ga–Zn oxides read 0.45 to 0.75, and no oxide of Hf or Zr could be checked. Other temperatures are nearly unchecked, and the cold values can be much lower still, as Si₃N₄'s was at 100 K.", "at_300_k_w_per_m_k": 0.544, "along_x_y_and_z_at_300_k_w_per_m_k": [0.518, 0.556, 0.557], "by_temperature_w_per_m_k": {"100 K": 0.308, "150 K": 0.398, "200 K": 0.464, "250 K": 0.511, "300 K": 0.544, "400 K": 0.583, "500 K": 0.605, "600 K": 0.618}}, "dielectric_response": {"method": "Perturbation theory in r²SCAN+rVV10 by our DFT code, on a shifted 2×2×2 mesh, with the ions' part from the harmonic modes at Γ. One soft mode can dominate that part in a cell.", "known_error": "These weren't themselves checked against measurements. In 356 oxide cells both constants were a median 2% above those of a method in VASP, whose static constant erred by about 25% against measured oxides. That one was 1.6 to 1.8 times too high for five of nine films with much La or Zr, and only 0.4 to 0.6 of the four highest measured constants, those of Nb₂O₅, SrTa₂O₆, LaLuO₃ and a bismuth borate.", "electronic_dielectric_constant": 3.67, "static_dielectric_constant": 15.8, "mean_born_charges_e": {"Ba": 2.73, "Hf": 4.45, "O": -2.36}}, "run_times": ["r²SCAN+rVV10 relaxation, perturbation theory with a field and Allen–Feldman sums in our DFT code (98 atoms): 992 s on 16 vCPUs (AMD EPYC)."]}